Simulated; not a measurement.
{"formula": "CaAl12O19", "space_group": "P6_3mc", "property": "second-order optical susceptibility", "method": {"name": "r²SCAN perturbation theory to third order, for the electrons at low frequency with the ions held", "program": "The DFT code, with our own scripts for the figures over directions", "known_error": "In our tests on 17 crystals with gaps over 1.5 eV in r²SCAN, a main entry was typically 15% from the one measured with infrared light and at worst 3 times it, in NaNO₂, and small entries were far rougher."}, "notes": ["The response has local fields but no excitons, and keeps r²SCAN's own gap, which is about 5.4 eV on its k-mesh, though a mesh can miss the band edges.", "d is half of χ⁽²⁾, in Voigt's notation with x along a and z along c. Symmetry, and Kleinman's at low frequency, gives the entries that aren't listed, and all change sign in the inverted crystal.", "A powder's d is Kurtz and Perry's root mean square over orientations, which ignores phase matching. The largest d is a size, without its sign.", "Miller's ratio is the powder's d over the cube of the mean linear susceptibility.", "The remaining notes are on the crystal's structure and ground state.", "The gap in r²SCAN is typically 20 to 30% too narrow, by our tests."], "values": {"powder_d_pm_per_V": 0.09, "largest_d_with_pump_and_harmonic_polarised_alike_pm_per_V": 0.1, "light_polarised_for_that_d": "at θ = 58° from z, at any φ", "d_pm_per_V": {"d31": 0.1, "d33": -0.06}, "refractive_indices_for_light_polarised": {"across c": 1.756, "along c": 1.75}, "miller_ratio_pm_per_V": 0.01}, "measured": ["Measured on CaAl12O19 (hexagonal, P63/mmc): refractive index 1.759 (at 589 nm, in the basal plane).", "Measured on CaAl12O19 (P63/mmc): refractive index 1.752 (single crystal, at 589 nm, along c).", "Measured on CaAl12O19 (P63/mmc): refractive index 1.758 (single crystal, at 589 nm, in the basal plane).", "Measured on CaAl12O19 (hexagonal, P63/mmc): refractive index 1.75 (at 589 nm, along c).", "Measured on CaAl12O19 (hexagonal, P63/mmc): refractive index 1.757 (at 589 nm, in the basal plane).", "Measured on CaAl12O19 (P63/mmc): refractive index 1.758 (single crystal, at 589 nm, along c, about 3 wt% Ti, Fe, Si, Mg oxide impurities)."], "structure": {"cell": {"a": 5.557, "c": 21.905}, "sites": [["Ca", "2b", "1/3", "2/3", 0.0007], ["Al", "2a", 0, 0, 0.0143], ["Al", "2a", 0, 0, 0.2553], ["Al", "2b", "1/3", "2/3", 0.2832], ["Al", "2b", "1/3", "2/3", 0.4466], ["Al", "2b", "1/3", "2/3", 0.5644], ["Al", "2b", "1/3", "2/3", 0.7271], ["Al", "6c", 0.1677, 0.8323, 0.8645], ["Al", "6c", 0.1693, 0.8307, 0.1463], ["O", "2a", 0, 0, 0.1048], ["O", "2a", 0, 0, 0.4027], ["O", "2b", "1/3", "2/3", 0.2005], ["O", "2b", "1/3", "2/3", 0.8097], ["O", "6c", 0.1547, 0.8453, 0.7026], ["O", "6c", 0.1556, 0.8444, 0.3067], ["O", "6c", 0.1811, 0.8189, 0.5059], ["O", "6c", 0.4965, 0.5035, 0.9047], ["O", "6c", 0.497, 0.503, 0.1064]], "relaxed_in": "r²SCAN", "starting_structure": "a calculated one from the Alexandria database"}, "ground_state": {"method": "r²SCAN", "program": "dft", "energy_above_hull_meV_per_atom": 2, "magnetic_order": "none"}, "run_times": {"this_property": ["r²SCAN DFPT Raman tensors and χ⁽²⁾ with their ground state (64 atoms, 9 k-points, 16-point k-mesh for the density and further k-points of its own for the field's response): 3.9 min on 16 vCPUs (Intel Xeon)."]}}